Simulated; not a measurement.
{"formula": "Cs6SF4", "space_group": "Cmcm", "property": "relaxed structure and formation energy", "method": {"name": "r²SCAN+rVV10", "program": "dft"}, "notes": ["A learned potential took the relaxation's first steps, and DFT finished it. No distortion of lower symmetry was looked for, except any that an order of spins or orbitals brings, so the crystal may be unstable against one.", "The hull is built from a list of measured and predicted phases of these elements, in the same method. Most of those were relaxed by a learned potential and then loosely by DFT, which in a few left the potential's cell as it was.", "A label such as Cs1 counts that element's sites, in the structure's order.", "The formation energy is relative to bcc Cs, orthorhombic S₈ and F₂ molecules.", "Our list of phases has no other structure of this formula, so none was compared.", "The gap in r²SCAN+rVV10 is typically 20 to 30% too narrow, by our tests."], "values": {"formation_energy_eV_per_atom": -2.446, "energy_above_hull_meV_per_atom": 25, "cohesive_energy_eV_per_atom": 3.47, "band_gap_eV": 2.58, "gap_is_direct": false, "least_direct_gap_eV": 2.6, "density_g_per_cm3": 4.57, "volume_Å3_per_atom": 29.92, "magnetic_order": "none", "dimensions_of_bonding": 3, "is_polar": false, "nearest_neighbours_Å": {"Cs–F": 2.88, "Cs–S": 3.3}, "neighbours": {"Cs1": "6 F (2 at 2.94 and 4 at 3.02 Å) [CsF₆ octahedron, angles 85 to 95°]", "Cs2": "2 F at 2.93 Å (145° apart) and 2 S at 3.30 Å [CsF₂S₂, with angles of 85, 103 and 145°]", "Cs3": "5 F (1 at 2.94, 2 at 2.98 and 2 at 3.04 Å) and 1 S at 3.87 Å [CsF₅S octahedron, angles 84 to 97°]", "Cs4": "3 F (1 at 2.88 and 2 at 3.04 Å) and 2 S at 3.41 Å [CsF₃S₂ square pyramid]", "S": "8 Cs (2 at 3.30, 4 at 3.41 and 2 at 3.87 Å)", "F1 and F2": "6 Cs at 2.88 to 3.04 Å"}, "lowest_mixture_of_other_formulas": [{"formula": "CsF", "space_group": "Fm-3m", "share_of_atoms": 0.727, "formation_energy_eV_per_atom": -2.919, "structure_is_from": "the Materials Project"}, {"formula": "Cs2S", "space_group": "Pnma", "share_of_atoms": 0.273, "formation_energy_eV_per_atom": -1.279, "structure_is_from": "the Materials Project"}], "energy_above_that_mixture_meV_per_atom": 25}, "structure": {"cell": {"a": 4.458, "b": 13.67, "c": 21.598}, "sites": [["Cs", "4a", 0, 0, 0], ["Cs", "4c", 0, 0.1639, 0.25], ["Cs", "8f", 0, 0.2676, 0.5848], ["Cs", "8f", 0, 0.4582, 0.156], ["S", "4c", 0, 0.8421, 0.25], ["F", "8f", 0, 0.0991, 0.1206], ["F", "8f", 0, 0.363, 0.0371]], "relaxed_in": "r²SCAN+rVV10", "before_relaxation": {"source": "a calculated one from the Alexandria database", "space_group": "Cmcm", "cell": {"a": 4.529, "b": 14.328, "c": 22.126}, "sites": [["Cs", "4a", 0, 0, 0], ["Cs", "4c", 0, 0.1699, 0.25], ["Cs", "8f", 0, 0.2728, 0.5837], ["Cs", "8f", 0, 0.4528, 0.158], ["S", "4c", 0, 0.8392, 0.25], ["F", "8f", 0, 0.0974, 0.121], ["F", "8f", 0, 0.3628, 0.0389]]}}, "notes_on_the_results": {"notes": ["The relaxed crystal is itself among the listed phases, one from Alexandria.", "No moments survive from a start with parallel spins.", "The band gap is indirect, from the zone-boundary point k = (0, 1, 0) to Γ. The least direct gap lies at Γ. Here k is in the reciprocal axes of the conventional cell."], "on_the_method": {"known_error": "On compounds with a large volume per atom in our tests, it missed measured formation enthalpies by 0.06 eV per atom and volumes by 1.7% on average. Its competing phases and elements may have used any of our builds. Put on one zero, their energies agreed within 0.13 meV per atom in nine of ten, but about one magnetic run in fifty ended in another state."}}, "run_times": {"relaxation_and_ground_state": ["The learned potential PET-MAD, first guess at the structure, which DFT may not use (22 atoms): 9 s on 4 vCPUs (AMD EPYC).", "r²SCAN+rVV10 single point, 2 runs (22 atoms): 10 s (20 k-points, spin-polarised) and 11 s (96 k-points) on 16 vCPUs (AMD EPYC).", "r²SCAN+rVV10 relaxation (22 atoms, 20 k-points, 5 steps): 11 s on 16 vCPUs (AMD EPYC).", "r²SCAN+rVV10 single point with band energies, 2 runs (22 atoms, 20 k-points): 9 s (bands at 43 k-points) and 30 s (bands at 13 k-points) on 16 vCPUs.", "Together these used 20 vCPU-minutes."]}}